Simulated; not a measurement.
{"formula": "CrFe5Al6", "space_group": "Cmmm", "property": "plasma frequency and Fermi velocity", "method": {"name": "r²SCAN", "program": "The DFT code and BoltzTraP2 26.3.1", "known_error": "In our tests on 28 metals, its plasma frequencies missed the measured ones by 13% in the median and were mostly too high, most of all in the magnets Fe and FeSn, at 1.7 and 2.6 times the measured."}, "notes": ["BoltzTraP2 interpolated the bands from 565 irreducible k-points. The sums over the Fermi surface are at 300 K, without spin–orbit coupling. The plasma frequency is Drude's, unscreened. All electrons are taken to have one mean free path λ, which isn't calculated. Correlations that make electrons heavier are left out.", "These are the figures of the magnetic order that is given, and can change much with that order.", "The remaining notes are on the crystal's structure and ground state.", "r²SCAN puts the magnetic metals Cr, Fe and Co too low in energy beside many of their compounds, so one that has been made can seem unstable, most of all where that element is among its competing phases.", "r²SCAN can give a metal moments that are too large, or that the real one lacks, and can choose the wrong order."], "caution": "The crystal's structure or ground state is in some doubt; see the notes after the results.", "structure": {"cell": {"a": 3.779, "b": 11.369, "c": 7.274}, "sites": [["Cr", "2a", 0, 0, 0], ["Fe", "2d", 0, 0, 0.5], ["Fe", "4i", 0, 0.3295, 0], ["Fe", "4j", 0, 0.3308, 0.5], ["Al", "4l", 0, 0.5, 0.249], ["Al", "8n", 0, 0.1669, 0.2496]], "relaxed_in": "r²SCAN", "starting_structure": "a calculated one from the Alexandria database"}, "values": {"plasma_frequency_eV": 2.78, "rms_fermi_velocity_1e5_m_per_s": 2.75, "resistivity_times_mean_free_path_1e-16_ohm_m2": 19.3, "lowest_plasma_frequency_eV": 2.6, "highest_plasma_frequency_eV": 2.91, "resistivity_times_mean_free_path_along_best_axis_1e-16_ohm_m2": 18.2, "resistivity_times_mean_free_path_along_worst_axis_1e-16_ohm_m2": 21.0, "spin_polarisation_of_current_percent": 8}, "ground_state": {"method": "r²SCAN", "program": "dft", "energy_above_hull_meV_per_atom": 35, "magnetic_order": "ferrimagnetic"}, "notes_on_the_results": {"notes": ["The plasma frequency is 2.91 eV along a, 2.83 along c and 2.60 along b, with a root mean square of 2.78.", "The resistivity times λ is 18.2 × 10⁻¹⁶ Ω m² along a, 18.9 along c and 21.0 along b, with a harmonic mean of 19.3.", "The mean plasma frequency is 1.89 eV for the spin of the positive moments and 2.04 eV for the spin of the negative moments, which add in squares. In these sums the two spins have 0.30 and 0.21 states per eV and atom, with root-mean-square velocities of 2.44 and 3.13 × 10⁵ m/s. With one relaxation time, the current's spin polarisation is 8%, in favour of the spin of the negative moments.", "The remaining notes are on the crystal's structure and ground state.", "The crystal's relaxation moved far from the starting structure.", "Against the structure on which the magnetic orders were first compared, the lowest one's relaxation strains the crystal by up to 7.0% and shifts atoms by up to 0.07 Å."]}, "run_times": {"this_property": ["r²SCAN single point with band energies, 5 runs (12 atoms, 540 k-points, spin-polarised): from 16 s (bands at 99 k-points) to 35 s (bands at 565 k-points) on 16 vCPUs (AMD EPYC), summing to 2.2 min.", "BoltzTraP2, band interpolation and Boltzmann transport, 3 runs (12 atoms): from 4 s (12 bands, 99 irreducible k-points) to 6 s (12 bands, 565 irreducible k-points) on 4 vCPUs (Intel Xeon), summing to 15 s.", "Together these used 37 vCPU-minutes."]}}